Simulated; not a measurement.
{"title": "First ligand exchange, on Ge(100)-(2×1), with one SH and one H on each dimer, and every SH on the same side of the row: Ti(NMe₂)₄ binds at S–H and loses NMe₂ as HNMe₂", "sort": "first ligand exchange", "process": "Steps of this sort occur in a precursor's half-cycle of atomic layer deposition. These molecules and this surface are one of many combinations that were calculated for comparison, and need not be a working process.", "equation": "S–H* + Ti(NMe₂)₄ → S–Ti(NMe₂)₃* + HNMe₂", "notation": "A star marks what is bound to the surface. NMe₂ is dimethylamido.", "surface": "Ge(100)-(2×1), with one SH and one H on each dimer, and every SH on the same side of the row", "molecules": ["Ti(NMe₂)₄, tetrakis(dimethylamido)titanium (TDMAT)", "HNMe₂, dimethylamine"], "series": [{"series": "on several surfaces: Ti(NMe₂)₄ binds at X–H and loses NMe₂ as HNMe₂", "what_changes": "the surface", "here": "Ge(100)-(2×1), with one SH and one H on each dimer, and every SH on the same side of the row"}, {"series": "on Ge(100)-(2×1), with one SH and one H on each dimer, and every SH on the same side of the row: M(NMe₂)₄ binds at S–H and loses NMe₂ as HNMe₂", "what_changes": "the central atom M", "here": "Ti"}, {"series": "on Ge(100)-(2×1), with one SH and one H on each dimer, and every SH on the same side of the row: TiL₄ binds at S–H and loses L as HL", "what_changes": "the ligand L", "here": "NMe₂"}], "method": {"slab": "The slab was cut from the bulk crystal, with 7 atomic layers and an H-capped back. The lowest 2 layers and their H are held. The best arrangements from annealing with the learned potential PET-MAD-S were at most 0.01 eV lower in DFT. The cell has r²SCAN+rVV10's own lattice constants. For this record DFT relaxed all but the 32 held atoms of the slab's 84 (Ge₅₆H₂₄S₄), in a periodic cell of 11.31 by 11.31 Å at 90° (1.28 nm²) that is 32.5 Å high.", "dft": "Plane-wave PAW DFT in our DFT code, with a cutoff of 510 eV (around which the plane waves fade out), a 2×2 mesh of k-points shifted from Γ by 0.5 and 0.5 of a step, Gaussian smearing of 0.01 eV and a dipole correction. Each gas is one molecule in a box, at the same cutoff. Structures were converged on r²SCAN+rVV10's own forces, to 0.03 eV/Å unless a doubt says otherwise, by our optimiser, in which a learned potential only chooses the next point. Each energy is then a single point with a search for lower electronic states, magnetic ones included. The values in HSE06-D3(BJ), rev-vdW-DF2 and RPBE are such single points on r²SCAN+rVV10's structures, and not those methods' own minima or saddles. RPBE has no dispersion term, so can put a state that dispersion binds, as it does a large adsorbed molecule, far too high.", "search": "Paths were searched with the potential PET-MAD (PET-MAD-S 1.6, learned from r²SCAN without spin), with D3(BJ) added. From 8 choices of reacting atoms it relaxed 262 poses with the bonds half made, tried to climb from 35 of them to saddles, and drove the bonds from 20 other starts, and found 22 paths, repeats included. The choices were of these sorts: at an SH bonded to one Ge, with that group's own hydrogen; at an SH bonded to one Ge, with that group's own hydrogen, from a start that also touches an SH bonded to one Ge. A second learned potential made 187 further searches for saddles and relaxed 200 poses of the adsorbed gas. 4 of the lowest paths were then tried in DFT. The record gives one that runs downhill from the gas if there is one, and otherwise the lowest, preferring those without side reactions. A lower path, or another reaction altogether, may exist. Any barrier between the gas and the path's start wasn't searched for in DFT.", "clusters": "A value “on a cluster” is the slab's in HSE06-D3(BJ), plus the named method's less HSE06-D3(BJ)'s on C8H28GeN4STi, which is cut from each structure around the reacting atoms, with H on its 3 cut bonds. A gas is its own cluster. Those runs are our DFT code's, all-electron and scalar-relativistic, with the functionals in x2c-TZVPPall with added diffuse functions, and with no counterpoise correction. Whatever the cluster leaves out, such as most of a molecule's binding by dispersion, stays the hybrid's. As a test of the cut, the change from r²SCAN+rVV10 to HSE06-D3(BJ) in the reaction energy differs by 0.10 eV between cluster and slab, or 11% of that value.", "zero_point_terms": "They are harmonic, from the vibrations of 16 atoms at and around the reacting bonds, with all the others held. Each is for r²SCAN+rVV10's own states, and needn't suit a method whose value is between others. None is given for a value whose free molecule isn't wholly among those atoms.", "warnings": "The optimiser's points go through the program's interface for dynamics, which can warn of a trajectory's energy whenever the search jumps to an unrelated structure. A real change of electronic state at a given structure shows against its single point, and is then listed as a doubt."}, "known_errors": ["This sort of step missed our check against measurements. Against 4 measured apparent activation energies, of silanes with silica's OH and of water with Al–CH₃, with zero-point terms added, r²SCAN+rVV10 was off by 0.27 eV on average (31% of their mean size), and too low in 2. On the same structures the error was 0.26 eV (30%) in HSE06-D3(BJ), 0.28 eV (33%) in rev-vdW-DF2, 0.48 eV (56%) in RPBE. Of 5 differences over 0.3 eV between those cases, r²SCAN+rVV10 had the right sign in 3, and was off by 0.45 eV (55%) on average. One reference was measured in supercritical CO₂, and one is our slope through two measured rates. No barrier of a metal precursor, or on a nitride, was checked. As a rough test of energies, one molecule's ligand exchanges in r²SCAN+rVV10 released this share of a whole cycle's measured heat, which includes the film's condensation: 72% for Al₂O₃.", "In 97 random steps of this kind, searched with one potential, a second search with twice the tries found a path more than 0.1 eV lower, or one with no barrier, in 16, where barriers averaged 0.9 eV. Three slower ones hadn't ended, and neither search can find a mechanism that wasn't among its routes.", "On our structures, mostly of non-metals, VASP's single points repeated 133 of r²SCAN+rVV10's barriers to 0.008 eV on average (1% of their mean size), and 159 reaction energies to 0.012 eV (1%). A finer k-mesh moved such values by under 0.01 eV on average (under 1%), and by 0.17 eV at most.", "Energies are electronic ones, extrapolated to no smearing, with no zero-point, thermal or entropy terms and no spin–orbit coupling. They hold for this slab and coverage, and the slab's size wasn't varied for this case."], "reacting_bonds": {"site_and_mechanism": "at an SH bonded to one Ge, with that group's own hydrogen", "bonds_to_form": ["H74–N87", "Ti85–S73"], "bonds_to_break": ["S73–H74"], "bonds_free_to_break_or_stay": ["Ti85–N87"]}, "outcome": "No barrier was found along this path. DFT followed it downhill to the reacted state. It starts 0.35 eV below the reactants apart, with the gas's nearest atom 2.0 Å from one of the surface's. The gas can also stay whole, as the adsorbed complex, and the barrier from that is unknown. The path's largest rise is from the path's end to the products apart.", "values": [{"quantity": "barrier from the path's start to its end", "definition": "No saddle was found, in r²SCAN+rVV10. The other methods didn't test that.", "eV": {"r²SCAN+rVV10": 0.0}}, {"quantity": "largest rise", "definition": "Each method's own largest rise from one state to a later one, between the reactants and the products, among the states that it calculated, but for the adsorbed complex. In r²SCAN+rVV10 it's from the path's end to the products apart.", "eV": {"r²SCAN+rVV10": 0.55, "HSE06-D3(BJ)": 0.48, "rev-vdW-DF2": 0.5, "RPBE": 0.41, "ωB97M-V on a cluster": 0.53}, "agreement": "The slab's 3 methods with dispersion span 0.07 eV, or 13% of r²SCAN+rVV10's value.", "zero_point_term_to_add_eV": {"r²SCAN+rVV10": -0.09}}, {"quantity": "adsorption energy", "definition": "The energy of the adsorbed complex less that of the reactants apart. It's negative where the gas binds, before it reacts. Only places near the reacting sites were searched.", "eV": {"r²SCAN+rVV10": -0.76, "HSE06-D3(BJ)": -0.84, "rev-vdW-DF2": -0.63, "RPBE": 0.68, "ωB97M-V on a cluster": -0.83}, "agreement": "The slab's 3 methods with dispersion agree on the sign, and span 0.21 eV, or 28% of r²SCAN+rVV10's value. RPBE, without dispersion, has the opposite sign to r²SCAN+rVV10."}, {"quantity": "reaction energy", "definition": "The energy of the products apart less that of the reactants apart. It's negative where the step releases energy. The surface after was relaxed from this path's end, and may not be in its lowest form.", "eV": {"r²SCAN+rVV10": -0.87, "HSE06-D3(BJ)": -0.98, "rev-vdW-DF2": -0.72, "RPBE": 0.09, "ωB97M-V on a cluster": -0.89}, "agreement": "The slab's 3 methods with dispersion agree on the sign, and span 0.26 eV, or 30% of r²SCAN+rVV10's value. RPBE, without dispersion, has the opposite sign to r²SCAN+rVV10."}, {"quantity": "reaction energy to the lowest product found", "definition": "The same equation's energy, to the lowest product of a separate search over sites and conformers, which a learned potential proposed and DFT relaxed. No path to that product was calculated. This case's series take this value. Its route or site, before it relaxed: at an SH bonded to one Ge, with that group's own hydrogen. In it S73 is bonded to Ge49 and Ti85; Ti85 is bonded to N87, N114, N105 and S73.", "eV": {"r²SCAN+rVV10": -1.14, "HSE06-D3(BJ)": -1.29, "rev-vdW-DF2": -1.03, "RPBE": -0.31}, "agreement": "The slab's 3 methods with dispersion agree on the sign, and span 0.26 eV, or 23% of r²SCAN+rVV10's value. RPBE, without dispersion, has the same sign as r²SCAN+rVV10."}, {"quantity": "reaction energy before anything leaves", "definition": "The energy of the path's end less that of the reactants apart.", "eV": {"r²SCAN+rVV10": -1.42, "HSE06-D3(BJ)": -1.46, "rev-vdW-DF2": -1.23, "RPBE": 0.41, "ωB97M-V on a cluster": -1.42}, "agreement": "The slab's 3 methods with dispersion agree on the sign, and span 0.23 eV, or 16% of r²SCAN+rVV10's value. RPBE, without dispersion, has the opposite sign to r²SCAN+rVV10."}, {"quantity": "desorption energy of what leaves", "definition": "The energy of the products apart less that of the path's end. It includes the surface's relaxation afterwards, and no barrier to it was searched for.", "eV": {"r²SCAN+rVV10": 0.55, "HSE06-D3(BJ)": 0.48, "rev-vdW-DF2": 0.5, "RPBE": -0.33, "ωB97M-V on a cluster": 0.53}, "agreement": "The slab's 3 methods with dispersion agree on the sign, and span 0.07 eV, or 13% of r²SCAN+rVV10's value. RPBE, without dispersion, has the opposite sign to r²SCAN+rVV10.", "zero_point_term_to_add_eV": {"r²SCAN+rVV10": -0.09}}], "states": {"about": "All of these are r²SCAN+rVV10's, unless a key names another method. An atom's number is its place in the cell, and a bonded neighbour is any atom within about 1.3 times the sum of the covalent radii, which at a saddle can be a mere contact. Energies count from the surface before the step, with any arriving gas far away. Stiff vibrations are the harmonic ones above 1300 cm⁻¹, of the atoms around the reacting bonds alone. Bader's charges are left out where their basins were doubtful, and on a slab with covalent bonds between like atoms, where their signs can mislead. Löwdin's are on another scale, and are too positive by the electrons that their orbitals miss, as their mean shows. A slab's gap and edges are those of the whole thin slab at its k-points, surface states and underside included, so they aren't the material's own. Those points omit Γ, so they can overstate even the slab's gap, and serve only to compare states. Where a molecule has no bound empty level, its LUMO is a state of its box. The dipole is the whole cell's, and is positive where its positive end is on top.", "in_order": [{"state": "the surface before the step", "is": "a minimum", "lengths_Å": {"S73–H74": 1.35}, "stiff_vibrations_per_cm": [2658], "bonded_neighbours_Å": {"S73": "H74 1.35, Ge49 2.26", "H74": "S73 1.35"}, "loewdin_charges_e": {"S73": -0.21, "H74": 0.16, "mean of all atoms": 0.03}, "gap_eV": {"r²SCAN+rVV10": 1.38, "HSE06-D3(BJ)": 1.78}, "band_edges_from_the_vacuum_eV": {"r²SCAN+rVV10": {"highest_filled": -5.39, "lowest_empty": -4.02}, "HSE06-D3(BJ)": {"highest_filled": -5.61, "lowest_empty": -3.83}}, "dipole_e_Å": -0.36}, {"state": "the arriving gas", "is": "a molecule of TiC₈H₂₄N₄", "lengths_Å": {"Ti85–N87": 1.91}, "bonded_neighbours_Å": {"Ti85": "N96 1.91, N114 1.91, N105 1.91, N87 1.91", "N87": "C88 1.44, C86 1.45, Ti85 1.91"}, "loewdin_charges_e": {"Ti85": 1.26, "N87": -0.43, "mean of all atoms": 0.04}, "homo_lumo_gap_eV": {"r²SCAN+rVV10": 3.47, "HSE06-D3(BJ)": 4.55}}, {"state": "the adsorbed complex", "is": "a minimum off the path, the lowest that was found with the gas whole, which may lie at another site", "energy_eV": -0.76, "lengths_Å": {"Ti85–N87": 1.93, "H92–Ge54": 2.97, "N87–H80": 2.64}, "bonded_neighbours_Å": {"Ge54": "H80 1.54, Ge46 2.45, Ge43 2.45, Ge55 2.52", "H80": "Ge54 1.54", "Ti85": "N96 1.90, N105 1.91, N114 1.92, N87 1.93", "N87": "C86 1.44, C88 1.44, Ti85 1.93", "H92": "C88 1.11"}, "loewdin_charges_e": {"Ge54": 0.07, "H80": -0.02, "Ti85": 1.25, "N87": -0.43, "H92": 0.13, "mean of all atoms": 0.03}, "gap_eV": {"r²SCAN+rVV10": 1.09, "HSE06-D3(BJ)": 1.78}, "dipole_e_Å": -0.12}, {"state": "the path's start", "is": "no minimum, but the point from which DFT's free relaxation began, as the potential's search placed it", "energy_eV": -0.35, "lengths_Å": {"H74–N87": 2.65, "Ti85–S73": 4.44, "S73–H74": 1.35, "Ti85–N87": 1.93}}, {"state": "the path's end", "is": "a minimum", "energy_eV": -1.42, "lengths_Å": {"H74–N87": 1.02, "Ti85–S73": 2.58, "S73–H74": 2.45, "Ti85–N87": 2.33}, "bonded_neighbours_Å": {"S73": "Ge49 2.21, Ti85 2.58", "H74": "N87 1.02", "Ti85": "N96 1.89, N105 1.92, N114 1.93, N87 2.33, S73 2.58", "N87": "H74 1.02, C88 1.47, C86 1.47, Ti85 2.33"}, "loewdin_charges_e": {"S73": -0.53, "H74": 0.3, "Ti85": 1.21, "N87": -0.36, "mean of all atoms": 0.03}, "gap_eV": {"r²SCAN+rVV10": 1.36, "HSE06-D3(BJ)": 1.76}, "dipole_e_Å": 0.44}, {"state": "the surface after the step", "is": "a minimum", "lengths_Å": {"Ti85–S73": 2.4}, "bonded_neighbours_Å": {"S73": "Ge49 2.23, Ti85 2.40", "Ti85": "N105 1.87, N114 1.88, N96 1.89, S73 2.40"}, "loewdin_charges_e": {"S73": -0.53, "Ti85": 1.15, "mean of all atoms": 0.03}, "gap_eV": {"r²SCAN+rVV10": 1.38, "HSE06-D3(BJ)": 1.78}, "band_edges_from_the_vacuum_eV": {"r²SCAN+rVV10": {"highest_filled": -4.58, "lowest_empty": -3.2}, "HSE06-D3(BJ)": {"highest_filled": -4.83, "lowest_empty": -3.05}}, "dipole_e_Å": 0.22}, {"state": "the leaving gas", "is": "a molecule of C₂H₇N", "lengths_Å": {"H74–N87": 1.01}, "bonded_neighbours_Å": {"H74": "N87 1.01", "N87": "H74 1.01, C86 1.45, C88 1.45"}, "loewdin_charges_e": {"H74": 0.31, "N87": -0.41, "mean of all atoms": 0.04}, "homo_lumo_gap_eV": {"r²SCAN+rVV10": 5.15, "HSE06-D3(BJ)": 5.61}}]}, "structures": {"about": "Positions in Å of the reacting groups and the atoms that hold them, with the vacuum along +z. The slab is periodic in its plane, so two bonded atoms may be printed a cell apart. The minima and saddles are r²SCAN+rVV10's.", "the path's start": "Ge49 6.18 5.14 15.25; S73 5.61 5.95 17.29; H74 5.74 4.79 17.97; Ti85 5.36 5.79 21.72; C86 6.14 3.39 20.15; N87 6.46 4.75 20.52; C88 7.81 5.12 20.15; H89 6.28 3.21 19.07; H90 6.80 2.67 20.66; H91 5.11 3.15 20.40; H92 8.55 4.48 20.65; H93 8.01 6.16 20.42; H94 7.97 5.01 19.07; C95 5.36 8.52 20.52; N96 5.84 7.65 21.57; C97 6.67 8.37 22.51; H98 6.20 8.97 19.97; H99 4.75 7.98 19.80; H100 4.76 9.35 20.93; H101 7.03 7.70 23.30; H102 6.14 9.21 22.97; H103 7.56 8.79 22.00; C104 2.68 5.86 20.42; N105 3.51 5.32 21.47; C106 2.77 4.41 22.32; H107 3.25 6.50 19.75; H108 1.85 6.45 20.83; H109 2.23 5.06 19.81; H110 3.40 4.01 23.11; H111 1.91 4.91 22.79; H112 2.36 3.57 21.74; C113 5.16 5.85 24.51; N114 5.89 5.20 23.44; C115 6.87 4.26 23.92; H116 4.42 6.56 24.10; H117 4.61 5.13 25.13; H118 5.82 6.42 25.17; H119 7.39 3.80 23.08; H120 7.61 4.74 24.56; H121 6.40 3.46 24.51", "the path's end": "Ge49 6.21 5.18 15.34; S73 5.93 6.13 17.31; H74 6.46 3.81 17.90; Ti85 5.02 5.27 19.56; C86 6.14 2.07 18.89; N87 6.40 3.52 18.87; C88 7.72 3.81 19.46; H89 6.88 1.55 18.27; H90 6.21 1.69 19.90; H91 5.14 1.87 18.49; H92 7.66 3.70 20.55; H93 8.02 4.83 19.21; H94 8.48 3.12 19.08; C95 4.82 8.26 19.77; N96 5.49 7.02 20.09; C97 6.84 7.23 20.57; H98 5.36 8.81 18.98; H99 3.81 8.08 19.42; H100 4.77 8.91 20.66; H101 7.31 6.28 20.83; H102 6.84 7.86 21.47; H103 7.47 7.73 19.81; C104 2.60 6.09 18.01; N105 3.16 5.32 19.10; C106 2.07 4.82 19.93; H107 3.38 6.52 17.39; H108 1.96 6.90 18.39; H109 1.96 5.46 17.38; H110 2.44 4.21 20.75; H111 1.49 5.65 20.34; H112 1.38 4.21 19.33; C113 5.19 5.06 22.59; N114 4.93 4.44 21.31; C115 4.55 3.06 21.49; H116 5.40 6.12 22.47; H117 4.31 4.96 23.25; H118 6.03 4.59 23.11; H119 4.22 2.60 20.56; H120 5.36 2.45 21.91; H121 3.71 2.98 22.20"}, "run_times": ["search for the step's paths with the learned potential PET-MAD and D3(BJ) (121 atoms): 8,161 s on 16 vCPUs (Intel Xeon).", "first guesses at the step's saddles with the learned potential PET-MAD and D3(BJ) (121 atoms): 591 s on 16 vCPUs (AMD EPYC).", "searches for saddles and their ends with a learned potential, and not DFT, 3 runs (121 atoms): 31 to 265 s each on one shared H100.", "turning groups about their bonds, with no energies: 2 s on 4 vCPUs (AMD EPYC).", "relaxations with a learned potential, and not DFT, 2 runs (111 to 121 atoms): 30 to 34 s each on one shared H100.", "checks of the proposed structures with the learned potential PET-MAD and D3(BJ), 2 runs (121 atoms): 52 to 212 s each on 8 vCPUs (Intel Xeon).", "r²SCAN+rVV10 relaxation in our DFT code, with the learned potential PET-MAD choosing the steps, 10 runs (84 to 121 atoms): 93 to 651 s each on 16 vCPUs (AMD EPYC, Intel Xeon).", "r²SCAN+rVV10 single point in our DFT code, with a search for lower electronic states, 12 runs (84 to 121 atoms): 229 to 691 s each on 16 vCPUs (AMD EPYC, Intel Xeon).", "r²SCAN+rVV10 relaxation of a molecule in our DFT code, with the learned potential PET-MAD choosing the steps (37 atoms): 38 s on 16 vCPUs (AMD EPYC).", "r²SCAN+rVV10 single point of a molecule in our DFT code, with a search for lower electronic states (37 atoms): 40 s on 16 vCPUs (AMD EPYC).", "r²SCAN+rVV10 search for saddles and their ends in our DFT code, with the learned potential PET-MAD choosing the steps (121 atoms): 17,083 s on 16 vCPUs (Intel Xeon).", "search for the lowest product with the learned potential PET-MAD and D3(BJ) (121 atoms): 722 s on 16 vCPUs (AMD EPYC).", "r²SCAN+rVV10 relaxation of a molecule in our DFT code, with the learned potential PET-MAD choosing the steps, 2 runs (10 atoms): 25 to 27 s each on 8 vCPUs (AMD EPYC, Intel Xeon).", "r²SCAN+rVV10 single point of a molecule in our DFT code, with a search for lower electronic states, 2 runs (10 atoms): 24 to 32 s each on 8 vCPUs (AMD EPYC, Intel Xeon).", "rev-vdW-DF2 single point in our DFT code, with a search for lower electronic states, 2 runs (84 to 111 atoms): 92 to 114 s each on 16 vCPUs (AMD EPYC).", "RPBE single point in our DFT code, with a search for lower electronic states, 2 runs (84 to 111 atoms): 157 to 181 s each on 16 vCPUs (AMD EPYC, Intel Xeon).", "HSE06-D3(BJ) single point in our DFT code, with a search for lower electronic states, 2 runs (84 to 111 atoms): 24 to 30 s each on one H100.", "ωB97M-V single point in our DFT code, with a search for lower electronic states (111 atoms): 85 s on one H100.", "rev-vdW-DF2 single point of a molecule in our DFT code, with a search for lower electronic states (37 atoms): 34 s on 16 vCPUs (AMD EPYC).", "RPBE single point of a molecule in our DFT code, with a search for lower electronic states (37 atoms): 15 s on 16 vCPUs (AMD EPYC).", "HSE06-D3(BJ) single point of a molecule in our DFT code, with a search for lower electronic states (37 atoms): 10 s on one H200.", "rev-vdW-DF2 single point of a molecule in our DFT code, with a search for lower electronic states (10 atoms): 24 s on 8 vCPUs (AMD EPYC).", "RPBE single point of a molecule in our DFT code, with a search for lower electronic states (10 atoms): 21 s on 8 vCPUs (AMD EPYC).", "HSE06-D3(BJ) single point of a molecule in our DFT code, with a search for lower electronic states (10 atoms): 24 s on 8 vCPUs (AMD EPYC).", "rev-vdW-DF2 single points on 3 structures in our DFT code, with a search for lower electronic states (121 atoms): 563 s on 16 vCPUs (Intel Xeon).", "RPBE single points on 3 structures in our DFT code, with a search for lower electronic states (121 atoms): 439 s on 16 vCPUs (AMD EPYC).", "HSE06-D3(BJ) single points on 3 structures in our DFT code, with a search for lower electronic states (121 atoms): 92 s on one H100.", "r²SCAN+rVV10 force constants by finite differences in our DFT code, 5 runs (37 to 121 atoms): 242 to 7,145 s each on 16 vCPUs (AMD EPYC, Intel Xeon).", "r²SCAN+rVV10 force constants by finite differences in our DFT code (10 atoms): 257 s on 8 vCPUs (AMD EPYC).", "single points of a molecule or a capped cluster in HSE06-D3(BJ), ωB97M-V, r²SCAN+rVV10, in a triple-zeta basis, in our DFT code, 6 runs (6 to 43 atoms): 6 to 129 s each on 8 vCPUs (AMD EPYC, Intel Xeon)."]}